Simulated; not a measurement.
{"formula": "La2Mg4CoCu", "space_group": "Amm2", "property": "orbital make-up of the electronic states", "method": {"name": "r²SCAN, with Löwdin's projections of the states", "program": "our DFT code", "known_error": "In our tests on 61 crystals, our DFT code and VASP agreed within 0.05 eV on a centre and 1 point on a share nine times in ten, but another choice of orbitals often changes a share by 10 to 60% of itself, and typically moves a centre by 0.1 eV, or by 0.3 for an early metal's d and 0.7 for a metal's p."}, "notes": ["Our DFT code projects the states on free atoms' orbitals, made orthogonal by Löwdin's method, and our own script averages over energy, so counts and shares are approximate.", "A shell's centre is the mean energy of the middle 80% of its filled states, over all its element's atoms, and its marks are the means around their 10% and 90% points. Its count includes its share of the bonds, so a formally empty shell has one too.", "Energies are from the Fermi level, and states are counted down to −12 eV, or −17 for La 5d. A shell may have gaps between its marks, so its centre is a mean and needn't be a level. Weight in a distant band can pull a mark far out, and the centre too.", "Densities of states are of both spins, and are converged to about 5%, except beside narrow peaks and in dips. Those at the Fermi level are averaged over about 0.1 eV, so beside a steep edge they take in its tail.", "The d shell of La is wide enough to take in part of the neighbours' states, so its weight in the filled states and at the Fermi level can be too high.", "The f shell of La is empty in the free atom, so its count is mixed in from other states, and its weight in the filled states and at the Fermi level depends much on the projection.", "The remaining notes are on the crystal's structure and ground state.", "r²SCAN puts the magnetic metals Cr, Fe and Co too low in energy beside many of their compounds, so one that has been made can seem unstable, most of all where that element is among its competing phases."], "caution": "Some of these results are doubtful; see the notes after them.", "structure": {"cell": {"a": 8.03, "b": 4.525, "c": 10.111}, "sites": [["La", "2a", 0, 0, 0], ["La", "2b", 0.5, 0, 0.0912], ["Mg", "4c", 0.1925, 0, 0.6964], ["Mg", "4c", 0.2983, 0, 0.3784], ["Co", "2a", 0, 0, 0.2247], ["Cu", "2b", 0.5, 0, 0.8067]], "relaxed_in": "r²SCAN", "starting_structure": "a calculated one from the Open Quantum Materials Database"}, "values": {"filled_shells": {"La 5d": {"electrons_per_atom": 2.9, "centre_eV": -1.65, "lower_mark_eV": -3.7, "upper_mark_eV": -0.2}, "La 4f": {"electrons_per_atom": 0.2, "centre_eV": -1.2, "lower_mark_eV": -2.7, "upper_mark_eV": -0.2}, "Co 3d": {"electrons_per_atom": 8.1, "centre_eV": -1.51, "lower_mark_eV": -2.2, "upper_mark_eV": -0.6}, "Cu 3d": {"electrons_per_atom": 9.8, "centre_eV": -3.2, "lower_mark_eV": -3.5, "upper_mark_eV": -2.8}}, "states_at_the_fermi_level_per_eV_per_atom": 0.52, "mean_states_per_eV_per_atom_in_ranges_from_the_fermi_level": {"−1.5 to 0 eV": 0.82, "−0.3 to 0 eV": 0.79, "0 to 0.3 eV": 0.4, "0 to 1.5 eV": 0.6}, "shares_at_the_fermi_level_percent": {"La 5d": 39, "Co 3d": 16, "La 4f": 4, "Cu 3d": 1, "the rest": 40}, "states_at_the_fermi_level_per_eV_per_atom_of_its_element": {"La 5d": 0.82, "La 4f": 0.086, "Co 3d": 0.65, "Cu 3d": 0.051}}, "ground_state": {"method": "r²SCAN", "program": "our DFT code", "energy_above_hull_meV_per_atom": 53, "magnetic_order": "antiferromagnetic"}, "notes_on_the_results": {"notes": ["Within 1.5 eV of the Fermi level the density of states, per eV and atom and averaged over about 0.1 eV, is highest (1.13) at the lower end of that range. Within 1.5 eV of the Fermi level it is lowest (0.37) at +0.15 eV.", "The rest of the states lies in shells that aren't named, such as most elements' outer s, or in no orbital, as between the atoms. At the Fermi level it is so large that the named shells are a poor description. Most metals' empty p shells aren't projected on, so their neighbours' counts and shares take in part of that weight.", "The remaining notes are on the crystal's structure and ground state.", "Only some starts reach its moments, and DFT often gives such a metal moments that the real one lacks, so this one's may not be real."]}, "run_times": {"this_property": ["Our DFT code, r²SCAN single point with density of states, 2 runs (16 atoms, 7×7×7 k-mesh, 13×13×13 k-mesh for the density of states, spin-polarised): 14 to 16 min each on 16 vCPUs (AMD EPYC)."]}}